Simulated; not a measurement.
{"formula": "RbPb2Br5", "space_group": "I4/mcm", "property": "spin–orbit splittings at the band edges", "method": {"name": "r²SCAN with spin–orbit coupling", "program": "dft", "known_error": "In our tests on 11 semiconductors with no atom heavier than tellurium, r²SCAN's split-off energies were typically 5% under the measured ones (in Carrier and Wei, arXiv:cond-mat/0403409), while its gaps are usually too narrow, and its spin splittings have had only one test against measurement (Sakano et al., arXiv:1205.3005)."}, "notes": ["The bands, and so the gap, were made self-consistent with spin–orbit coupling, with no atom moved.", "The crystal has an inversion, which with time reversal keeps every level twofold, so no band's spins are split.", "Coordinates of k are in the reciprocal axes of the conventional cell.", "The remaining notes are on the crystal's structure and ground state.", "Without spin–orbit coupling, the gap in r²SCAN+rVV10 of a halide of Tl or Pb is typically about 10% too narrow.", "With spin–orbit coupling a gap in r²SCAN+rVV10 is usually too narrow, so it needn't be nearer the real one than the gap without."], "structure": {"cell": {"a": 8.394, "c": 14.41}, "sites": [["Rb", "4a", 0, 0, 0.25], ["Pb", "8h", 0.1633, 0.6633, 0], ["Br", "4c", 0, 0, 0], ["Br", "16l", 0.1549, 0.6549, 0.3629]], "relaxed_in": "r²SCAN+rVV10", "starting_structure": "a measured one from the Crystallography Open Database"}, "values": {"r²SCAN_gap_without_the_coupling_eV": 3.38, "r²SCAN_gap_with_the_coupling_eV": 2.77, "valence_top_at": "near k = (0.56, 0, 0.03)", "conduction_bottom_at": "zone-boundary point k = (0, 0, 1)", "valence_spin_splitting_meV": 0, "valence_spin_splitting_coefficient_α_eV_Å": 0, "conduction_spin_splitting_meV": 0, "conduction_spin_splitting_coefficient_α_eV_Å": 0}, "measured": ["Measured: optical gap 3.36 eV (tetragonal (NH4)Pb2Br5 type, powder, 300 K, diffuse reflectance UV-Vis)."], "ground_state": {"method": "r²SCAN+rVV10", "program": "dft", "energy_above_hull_meV_per_atom": 0, "magnetic_order": "none"}, "notes_on_the_results": {"notes": ["Without the coupling, neither edge is a threefold level that lies clear of the other bands, so no split-off energy is given."]}, "run_times": {"this_property": ["r²SCAN single point, 2 runs (16 atoms): 7 s (16 k-points) and 13 s (75 k-points) on 4 vCPUs (AMD EPYC).", "r²SCAN single point with band energies, 2 runs (16 atoms, 16 k-points): 7 s (bands at 31 k-points) and 9 s (bands at 38 k-points) on 16 vCPUs (AMD EPYC).", "r²SCAN single point with band energies (16 atoms, 16 k-points, bands at 26 k-points): 17 s on 4 vCPUs (AMD EPYC).", "r²SCAN+SOC single point with band energies (16 atoms, 16 k-points, with a search for the band edges over many further k-points): 31 s on 16 vCPUs (AMD EPYC).", "Together these used 15 vCPU-minutes."]}}